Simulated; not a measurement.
{"formula": "MgPd2PtO6", "space_group": "Cmmm", "property": "point defect", "of": {"defect": "Sm on Pd's site"}, "method": {"name": "HSE06 supercell at one k-point, with the atoms held where r²SCAN left them after a search in PBEsol, and corrected for its size, with the 4f electrons of Sm held in the core, as many as Sm³⁺ has", "program": "VASP 6.6.1, with our DFT code for the band gap and the permittivities, and pydefect 0.10.1 for the correction", "known_error": "This sort of defect wasn't checked systematically, but donors' levels deeper than 0.1 eV were 0.3 eV from measured ones on average, and anion vacancies' 0.5 eV; any level at which the 4f shell of Sm gains or loses an electron is missing, and so is any charge that needs one; those tests had no host whose gap r²SCAN closes."}, "notes": ["Charges from +1 to −1 were calculated, in a supercell of 80 atoms whose images lie 9.5 Å apart. There, at one mean-value k-point, away from Γ, VASP relaxed eight defect structures with PBEsol, and then, with r²SCAN, the best at each charge that the defect held. A relaxation stops, often at its first step in the second functional, once it is predicted to gain under 4 meV more in the first or 8 meV in the second, and that gain is counted. One that runs out of steps may have up to 50 meV left. The size correction (after Kumagai and Oba) uses a static permittivity of 18 to 28 by axis, from our DFT code's perturbation theory with r²SCAN. That functional gives this crystal a direct gap of only 0.07 eV, so the permittivity is a rough one, from a coarse k-mesh that avoids the points of high symmetry.", "A shallow level's depth isn't the hybrid's own, since the model takes its mass and permittivity from the study in r²SCAN."], "caution": "Some of these results are doubtful; see the notes after them.", "structure": {"cell": {"a": 7.094, "b": 9.887, "c": 3.153}, "sites": [["Mg", "2a", 0, 0, 0], ["Pd", "4f", 0.25, 0.25, 0.5], ["Pt", "2b", 0.5, 0, 0], ["O", "4j", 0, 0.149, 0.5], ["O", "8p", 0.2101, 0.3737, 0]], "relaxed_in": "r²SCAN", "starting_structure": "a calculated one from the Open Quantum Materials Database"}, "values": {"host_band_gap_eV": 0.49, "stable_charges": [0, -1], "transition_levels": [{"charges": "0/-1", "above_valence_band_eV": 0.01, "below_conduction_band_eV": 0.48, "kind": "shallow acceptor"}]}, "ground_state": {"method": "r²SCAN", "program": "our DFT code", "energy_above_hull_meV_per_atom": 39, "magnetic_order": "none"}, "notes_on_the_results": {"notes": ["VASP then ran HSE06 on two of the defect's structures and on the perfect cell, with the atoms held. Those are the states that were stable in r²SCAN or might become so, and the hybrid hasn't tested any other charge. The valence-band top is the perfect cell's highest level, moved by r²SCAN's step from its k-point to the true top, and the gap of 0.5 eV is HSE06's by our DFT code. Spin–orbit coupling is left out, and may narrow that gap by up to a few tenths of an eV.", "As the Fermi level rises through the gap, the defect's charge goes from 0 to −1. (0/−1) is shallow: no deeper state of its hole was found, and a hydrogen-like model with a calculated band mass of 0.37 free-electron masses binds it by roughly 0.011 eV. No positive state was found to be stable in the gap.", "Counting from the valence-band top, the study from r²SCAN's energies, in the same gap, has (0/−1) shallow, about 0.011 eV from the valence-band top by a hydrogen-like model.", "At a charge of −1, it has 6 O at 2.24 to 2.31 Å, where Pd had 6 O at 2.02 Å, and lies 0.3 Å off the site.", "In HSE06 some of the charge is in a band at a charge of 0, so that state is left out.", "The 4f electrons of Sm are held in the core, so any band edge, level or trapping that they would bring is left out. This method can miss carriers that trap themselves on low-spin Co in its oxides, so it may miss one on Pd and Pt here, and a shallow level may in truth be deep.", "These further numbers aren't settled. A state at a charge of 0 isn't counted, since some of the charge is in a band. If it is counted, then by HSE06's own states, at 0 and −1, (0/−1) lies 0.25 eV inside the valence band. The energy of so spread a hole depends on the cell. At its one k-point, the perfect crystal's highest filled level lies 0.66 eV below the valence-band top, and the hole gains up to 0.15 eV by exchange with itself.", "With so narrow a gap in r²SCAN the bands are far from parabolic, so the band mass is rough, and so is a shallow level's depth. Only the nearest neighbours are listed, so longer bonds may be left out.", "In r²SCAN the crystal's bands meet or nearly do, so its step to the valence-band top is rough.", "The remaining notes are on the crystal's structure and ground state.", "In r²SCAN, a gap as narrow as this crystal's is often half the real one, or less.", "Spin–orbit coupling takes the ground state's density of states at the Fermi level from 0.00 to 0.06 per eV per atom."]}, "run_times": {"this_property": ["Our DFT code, r²SCAN single point, 2 runs (10 atoms): 8 s (105 k-points) and 12 s (360 k-points) on 4 vCPUs (AMD EPYC).", "Our DFT code, HSE06 single point with band energies, 2 runs (10 atoms, 150 k-points, bands at 4 k-points): 76 to 77 s each on 16 vCPUs (AMD EPYC).", "Our DFT code, HSE06 single point (10 atoms, 150 k-points): 38 s on 16 vCPUs (AMD EPYC).", "Our DFT code, r²SCAN single point with band energies (10 atoms, 189 k-points, bands at 4 k-points): 9 s on 4 vCPUs (AMD EPYC).", "Our DFT code, r²SCAN DFPT permittivity and Born charges with their ground state (10 atoms, 105 k-points): 1.7 min on 16 vCPUs (AMD EPYC).", "Our DFT code, r²SCAN DFPT Γ-point phonons with their ground state (10 atoms, 105 k-points): 9.4 min on 16 vCPUs (AMD EPYC).", "pydefect, finite-size charge corrections, 9 runs: 2 to 3 s each on 4 vCPUs, summing to 19 s.", "Its runs, timed or not, include those on the perfect crystal, and the semilocal search for the defect's structures."]}}